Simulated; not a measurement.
{"formula": "Tl2UGeSe4", "space_group": "P2/m", "property": "band gap", "method": {"name": "HSE06, without phonons or spin–orbit coupling", "program": "dft", "known_error": "We have no test on such magnets, and in our tests on four magnetic dioxides of actinides HSE06 missed the measured gap by 0.3 eV on average."}, "notes": ["Whether the gap is direct is judged in the zone of the magnetic cell, which is twice as large as the crystal's primitive cell and folds its bands.", "Spin–orbit coupling, which is left out, may narrow this gap.", "In our tests on 202 insulators with thallium, it took 0.15 eV off the gap in the median, and up to 1.0.", "HSE06 with spin–orbit coupling isn't set up here for magnets.", "The remaining notes are on the crystal's structure and ground state.", "A partly filled 5f shell has several states in r²SCAN, and a calculation can end in one that is up to 0.1 eV per atom above the lowest, with another gap and another ranking of the magnetic orders.", "The ground state's moments on uranium are the spins alone, without the orbital moments that spin–orbit coupling brings. The real moments on uranium, and their order, may be quite different, or they may vanish.", "r²SCAN puts the filled 5f levels of uranium too high and the empty ones too low, so the real gap may be much wider than r²SCAN's.", "The ground state's two gaps alone don't show whether spin–orbit coupling has inverted the bands.", "r²SCAN+rVV10 can choose the wrong magnetic order, or give one to a crystal that really has none."], "values": {"band_gap_eV": 1.44, "gap_type": "indirect", "least_direct_gap_eV": 1.78, "band_gap_with_spin_orbit_eV": null}, "structure": {"cell": {"a": 7.151, "b": 4.177, "c": 7.892, "beta": 107.31}, "sites": [["Tl", "1a", 0, 0, 0], ["Tl", "1e", 0.5, 0.5, 0], ["U", "1f", 0, 0.5, 0.5], ["Ge", "1g", 0.5, 0, 0.5], ["Se", "2m", 0.2361, 0, 0.7046], ["Se", "2n", 0.2619, 0.5, 0.2995]], "relaxed_in": "r²SCAN+rVV10", "starting_structure": "a calculated one from the Alexandria database"}, "ground_state": {"method": "r²SCAN+rVV10", "program": "dft", "energy_above_hull_meV_per_atom": 27, "band_gap_eV": 0.57, "band_gap_with_spin_orbit_eV": 0.32, "magnetic_order": "antiferromagnetic"}, "run_times": {"this_property": ["HSE06 single point with band energies, 2 runs (16 atoms, 18 k-points, bands at 9 k-points, spin-polarised): 16 to 69 min each on 16 vCPUs (Intel Xeon).", "PBEsol+U single point, 2 runs (16 atoms, 6 k-points, spin-polarised): 26 s to 2.8 min each on 4 vCPUs (Intel Xeon).", "PBEsol+U search for the lowest filling of the orbitals (16 atoms, 6 k-points, spin-polarised, light settings): 8.0 min on 4 vCPUs (Intel Xeon).", "Together these used 23 vCPU-hours."]}}